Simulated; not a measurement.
{"formula": "Ta4AlC3", "space_group": "P6_3/mmc", "property": "Raman spectrum", "method": {"name": "harmonic modes at Γ, from force constants by perturbation theory in r²SCAN", "program": "The DFT code, with our own scripts for the modes and their symmetries", "known_error": "In our tests on 8 metals, half of 23 measured Raman lines were met within 2.1%, but three were 13 to 15% off."}, "notes": ["The lines' areas aren't calculated.", "The k-points can move a metal's low modes far: in our tests a denser mesh raised one by half in one metal, and made a large imaginary one real in another.", "The values leave out spin–orbit coupling."], "caution": "Some of these results are doubtful; see the notes after them.", "values": {"lines_allowed_by_symmetry": 10, "strongest_line_cm-1": null, "strongest_line_percent_of_area": null, "strongest_line_efficiency_1e-9_per_cm_per_sr": null, "total_efficiency_1e-9_per_cm_per_sr": null, "lines": [{"frequency_cm-1": 65, "symmetry": "E2g", "kinetic_energy_and_motion": "Ta 92%"}, {"frequency_cm-1": 81, "symmetry": "E1g", "kinetic_energy_and_motion": "Ta 97%"}, {"frequency_cm-1": 120, "symmetry": "E2g", "kinetic_energy_and_motion": "Ta 96%"}, {"frequency_cm-1": 126, "symmetry": "E1g", "kinetic_energy_and_motion": "Ta 100%"}, {"frequency_cm-1": 130, "symmetry": "A1g", "kinetic_energy_and_motion": "Ta 98%"}, {"frequency_cm-1": 180, "symmetry": "E2g", "kinetic_energy_and_motion": "Al 91%"}, {"frequency_cm-1": 211, "symmetry": "A1g", "kinetic_energy_and_motion": "Ta 100%"}, {"frequency_cm-1": 643, "symmetry": "A1g", "kinetic_energy_and_motion": "C 98%; stretches Ta–C"}, {"frequency_cm-1": 646, "symmetry": "E2g", "kinetic_energy_and_motion": "C 97%; stretches Ta–C"}, {"frequency_cm-1": 649, "symmetry": "E1g", "kinetic_energy_and_motion": "C 97%; stretches Ta–C"}], "optical_modes_by_where_symmetry_allows_them": {"Raman": "3A1g + 3E1g + 4E2g", "infrared": "4A2u + 4E1u", "neither Raman nor infrared": "4B1g + 4B2u + 4E2u"}}, "structure": {"cell": {"a": 3.125, "c": 24.167}, "sites": [["Ta", "4e", 0, 0, 0.1574], ["Ta", "4f", "1/3", "2/3", 0.0553], ["Al", "2c", "1/3", "2/3", 0.25], ["C", "2a", 0, 0, 0], ["C", "4f", "1/3", "2/3", 0.6079]], "relaxed_in": "r²SCAN", "starting_structure": "a measured one from the Crystallography Open Database"}, "ground_state": {"method": "r²SCAN", "program": "dft", "energy_above_hull_meV_per_atom": 4, "magnetic_order": "none"}, "notes_on_the_results": {"notes": ["In r²SCAN the crystal has no gap, so any laser would be in resonance.", "A separate calculation of its harmonic spectrum, by frozen waves, found no imaginary mode at its own wavevectors.", "The remaining notes are on the crystal's structure and ground state.", "Learned potentials relaxed some other structures of this formula and put them higher, and DFT didn't calculate them, so one may still be lower."]}, "run_times": {"this_property": ["r²SCAN DFPT Γ-point phonons with their ground state (16 atoms, 512 k-points): 7.0 min on 16 vCPUs (AMD EPYC)."]}}